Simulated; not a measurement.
{"formula": "RbKS", "space_group": "Pnma", "property": "point defect", "of": {"defect": "Ba on Rb's site"}, "method": {"name": "r²SCAN+rVV10 supercell at one k-point, searched from several starting structures in PBEsol, corrected for its size, and set against HSE06's band edges", "program": "VASP 6.6.1, with our DFT code for the band edges and the permittivity, and pydefect 0.10.1 for the correction"}, "notes": ["Charges from +1 to −1 were calculated, in a supercell of 48 atoms whose images lie 12.4 Å apart. There, at one mean-value k-point, away from Γ, VASP relaxed ten defect structures with PBEsol, and then, with r²SCAN+rVV10, the best at each charge that the defect held. A relaxation stops, often at its first step in the second functional, once it is predicted to gain under 4 meV more in the first or 8 meV in the second, and that gain is counted. One that runs out of steps may have up to 50 meV left. The size correction (after Kumagai and Oba) uses a static permittivity of 7.3 to 8.0 by axis.", "The remaining notes are on the crystal's structure and ground state.", "The gap in r²SCAN+rVV10 is typically 20 to 30% too narrow, by our tests."], "caution": "Some of these results are doubtful; see the notes after them.", "structure": {"cell": {"a": 8.135, "b": 4.977, "c": 9.38}, "sites": [["Rb", "4c", 0.0209, 0.25, 0.1821], ["K", "4c", 0.1502, 0.25, 0.576], ["S", "4c", 0.2635, 0.25, 0.8923]], "relaxed_in": "r²SCAN+rVV10", "starting_structure": "a calculated one from the Materials Project"}, "values": {"host_band_gap_eV": 3.41, "stable_charges": [1, 0], "transition_levels": [{"charges": "+1/0", "above_valence_band_eV": 3.33, "below_conduction_band_eV": 0.08, "kind": "shallow donor"}], "formation_energy_with_fermi_level_at_valence_band_top_eV": {"+1": -2.04, "0": 1.3}, "formation_energy_with_fermi_level_in_mid_gap_eV": -0.33, "growth_for_these_energies": {"favours_the_defect": "most", "chemical_potentials_from_elements_at_0_K_eV": {"Ba": -1.08, "Rb": 0.0}, "in_equilibrium_with": ["elemental K", "solid BaS from the Materials Project"]}}, "ground_state": {"method": "r²SCAN+rVV10", "program": "our DFT code", "energy_above_hull_meV_per_atom": 0, "magnetic_order": "none"}, "notes_on_the_results": {"notes": ["Aligned by the mean electrostatic potential, HSE06's valence-band top lies 0.42 eV below r²SCAN+rVV10's, and its conduction-band bottom 0.11 eV above r²SCAN+rVV10's, whose gap is 2.88 eV with the supercell's settings. Unless it is said below, a deep level stays put while those edges move, so its depth changes by that edge's shift.", "The level (+1/0) is shallow: no deeper state of its electron was found by a search that began in PBEsol, and a hydrogen-like model with a calculated band mass of 0.32 free-electron masses binds it by roughly 0.075 eV.", "At a charge of +1, it has 5 S at 3.08 to 3.40 Å and 6 K at 3.81 to 3.94 Å, where Rb had 5 S at 3.36 to 3.63 Å and 6 K at 3.64 to 3.87 Å.", "At a charge of −1 the extra electrons spread widely from each of the search's usual starting structures that settled in PBEsol, whose conduction band lies too low. So four distorted starting structures were relaxed again at a k-point where that band lies 0.79 eV higher. None gave a settled structure with those electrons localised in the gap. A DX centre isn't ruled out.", "With the Fermi level less than 2.04 eV above the valence-band top its energy is below zero, so it would form until it had pushed the Fermi level back.", "Only the nearest neighbours are listed, so longer bonds may be left out. HSE06 often makes so wide a gap too narrow, by a few tenths of an eV or, in the widest, by over 2 eV, so levels may lie further from one edge or both than is given, and one just inside the true gap may be missed. The edges' error also passes into the formation energies of charged states, and of those with a shallow or localised carrier.", "The remaining notes are on the crystal's structure and ground state.", "Learned potentials relaxed some other structures of this formula and put them higher, and DFT didn't calculate them, so one may still be lower."], "on_the_method": {"known_error": "Twenty donors' levels were 0.15 eV from measured ones on average, but the seven deeper than 0.1 eV were 0.4 off and the worst 1.4; formation energies were 0.5 eV off for Schottky and Frenkel pairs, nearly all in halides, and a like calculation of neutral oxygen vacancies was 0.8 eV off."}}, "run_times": {"this_property": ["Our DFT code, r²SCAN single point, 2 runs (12 atoms): 12 s (24 k-points) and 26 s (108 k-points) on 4 vCPUs (AMD EPYC).", "Our DFT code, r²SCAN single point with band energies (12 atoms, 24 k-points, bands at 54 k-points): 8 s on 16 vCPUs (AMD EPYC).", "Our DFT code, r²SCAN single point with band energies (12 atoms, 24 k-points, bands at 4 k-points): 13 s on 4 vCPUs (AMD EPYC).", "Our DFT code, HSE06 single point (12 atoms, 45 k-points): 69 s on 16 vCPUs (AMD EPYC).", "Our DFT code, r²SCAN single point with band energies (12 atoms, 54 k-points, bands at 4 k-points): 10 s on 4 vCPUs (AMD EPYC).", "Our DFT code, r²SCAN DFPT Γ-point phonons, permittivity and Born charges with their ground state (12 atoms, 54 k-points, further k-points of its own for the field's response): 37 s on 16 vCPUs (AMD EPYC).", "pydefect, finite-size charge corrections, 9 runs: 2 to 3 s each on 4 vCPUs (AMD EPYC), summing to 23 s.", "Its runs, timed or not, include those on the perfect crystal, and any on an element, but not those behind its hull of competing phases."]}}